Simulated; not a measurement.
{"material": "TaPt₂ on GaAs(001)", "family": "metallic compounds on III–V and II–VI semiconductors", "design": {"semiconductor": "GaAs", "face": "(001)", "contact": "TaPt2"}, "name": "TaPt₂ on GaAs(001)", "semiconductor": "GaAs", "semiconductor_face": "(001)", "contact": "TaPt2", "contact_structure": "relaxed from COD 1523693", "contact_space_group": "Cmcm", "spin": "none, so any magnetic order is left out", "terminating_element": null, "segregated_element": null, "method": "Periodic cells of alternating semiconductor and contact, each with two interfaces and its own orientation of the contact, which takes the strain. The learned potential PET-MAD chose each cell's endings and arrangement. Our DFT code then relaxed all but the semiconductor's middle in r²SCAN (PAW, 480 eV). A barrier joins r²SCAN's Fermi level to the bulk's HSE06 band edges through the electrostatic potential in that middle, with spin–orbit coupling in the valence edge. It and the interface energy are means of the cell's two interfaces. The interface energy is against the bulk semiconductor and the strained contact, whose strain energy is the learned potential's, at the chemical potentials given, which are in the middle of any range that is left free, and against the pure element for any added atoms. That with no reservoir has each cell at the potentials that favour it least, of those that the two crystals allow. A relaxation has settled once its forces are under 0.12 eV/Å and the next step promises under 0.03 eV, or once they are under 0.35 eV/Å and two steps have gained under 0.03 eV.", "check_against_measurements": {"summary": "This method failed its comparison with measurements on such contacts. Against 47 published barriers of cleanly laid contacts on III–V crystals, nearly all pure metals and two on an antimony-covered face, it was 0.30 eV off (root mean square), and 0.19 eV too low on average. The difference between two contacts on one crystal was 0.22 eV off, which is worse than the 0.17 eV of predicting none, though the difference between two semiconductors under one metal did beat that. These compounds, the ordered alloys and interface energies are unchecked. So these values are this method's, and aren't known to be a real contact's.", "properties": {}}, "notes": ["arsenic's chemical potential is against its layers as r²SCAN relaxed them, which lie much further apart than in grey arsenic", "every interface is clean and at 0 K; the search lets the outer 3 to 4 Å of each crystal mix, which for a reactive metal can take up most or all of the contact, as that may be only 11 Å thick", "the search is short and can miss the lowest arrangement, and the barriers have no image lowering or band bending", "the k-mesh is shifted to leave out the zone's centre, so states at a band's very edge aren't sampled; a negative barrier means that the Fermi level lies in the band, and its size is rough", "VASP supplied the band edges' small steps from the k-mesh to the true extrema, and the spin–orbit shift"], "electron_barrier_eV": 0.6, "hole_barrier_eV": 0.63, "hse06_band_gap_eV": 1.23, "interface_energy_J_per_m2": 1.19, "interface_energy_with_no_reservoir_J_per_m2": 1.38, "values_are": "means over the cells", "cells_without_a_result": 0, "barrier_standard_error_eV": 0.14, "barrier_standard_error_is": "from these cells' scatter", "chemical_potentials_against_the_elements_eV": {"Ga": -0.45, "As": -0.45, "Ta": -1.23, "Pt": -0.61}, "cells": [{"contact_face": "(001)", "contact_strains_percent": [-0.8, -4.1], "area_angstrom2": 96.5, "formula": "As46Ga48Pt62Ta30", "electron_barrier_eV": 0.46, "hole_barrier_eV": 0.77, "interface_energy_J_per_m2": 1.17, "rough_electron_barriers_at_the_semiconductors_upper_and_lower_faces_from_the_field_in_its_middle_eV": [0.35, 0.57], "depth_of_the_deepest_atom_whose_bonding_differs_from_the_bulks_angstrom": 4.2, "k_mesh": [4, 2, 1], "largest_force_eV_per_angstrom": 0.064, "relaxation_settled": true, "thickest_mixed_layer_angstrom": 0.3, "contact_atoms": 92, "contact_atoms_over_3.6_angstrom_from_the_semiconductors": 60, "structure_from_the_learned_potential": {"lattice_angstrom": [[-8.019, 0.0, 0.0], [-4.01, -12.029, 0.0], [-1.173, 3.81, 37.349]], "species": ["Pt", "Pt", "Ta", "Ta", "Pt", "Ta", "Pt", "Ta", "Pt", "Pt", "Ta", "Pt", "Pt", "Pt", "Pt", "Pt", "Pt", "Ta", "Ta", "Pt", "Pt", "Pt", "Pt", "Ta", "Pt", "Ta", "Ta", "Pt", "Pt", "Pt", "As", "As", "As", "As", "Ga", "Ga", "Ga", "Ga", "Ga", "Ga", "As", "As", "As", "As", "As", "As", "Ga", "Ga", "Ga", "Ga", "Ga", "Ga", "As", "As", "As", "As", "As", "As", "Ga", "Ga", "Ga", "Ga", "Ga", "Ga", "As", "As", "As", "As", "As", "As", "Ga", "Ga", "Ga", "Ga", "Ga", "Ga", "As", "As", "As", "As", "As", "As", "Ga", "Ga", "Ga", "Ga", "Ga", "Ga", "As", "As", "As", "As", "As", "As", "Ga", "Ga", "Ga", "Ga", "Ga", "Ga", "As", "As", "As", "As", "As", "As", "Ga", "Ga", "Ga", "Ga", "Ga", "Ga", "As", "As", "As", "As", "As", "As", "Pt", "Ga", "Ga", "Ga", "Ga", "Pt", "Ga", "Ga", "Pt", "Pt", "Pt", "Pt", "Ta", "Pt", "Ta", "Pt", "Pt", "Pt", "Ta", "Pt", "Ta", "Pt", "Ta", "Pt", "Pt", "Pt", "Pt", "Pt", "Pt", "Ta", "Ta", "Ta", "Ta", "Pt", "Pt", "Pt", "Ta", "Pt", "Ta", "Ta", "Ta", "Ta", "Ta", "Pt", "Pt", "Pt", "Pt", "Pt", "Pt", "Pt", "Pt", "Pt", "Pt", "Ta", "Ta", "Ta", "Ta", "Ta", "Pt", "Pt", "Pt", "Pt", "Pt", "Pt", "Pt", "Pt", "Pt", "Pt"], "cartesian_positions_angstrom": [[-5.98, -5.173, -15.32], [-11.263, -9.945, -15.705], [-0.65, -0.366, -15.605], [-4.648, -2.797, -15.25], [-7.28, -7.542, -15.294], [-4.611, -7.558, -15.33], [-5.955, -0.365, -15.328], [-8.584, -10.004, -15.332], [-10.004, -7.576, -15.563], [-2.018, -2.794, -15.556], [-8.65, -5.145, -15.431], [-5.94, -10.048, -15.064], [-7.332, -2.725, -15.175], [-3.266, -5.2, -14.974], [-3.243, -0.423, -14.785], [-11.738, -11.236, -13.32], [-5.15, -3.908, -12.931], [-6.44, -6.362, -12.973], [-10.504, -8.762, -13.202], [-7.833, -8.724, -12.932], [-5.068, -8.598, -12.868], [-9.041, -11.264, -12.912], [-1.224, -1.479, -13.113], [-6.428, -1.541, -12.915], [-9.282, -6.367, -13.093], [-2.541, -3.875, -12.898], [-6.359, -11.135, -12.623], [-7.921, -3.956, -12.657], [-3.809, -6.242, -12.042], [-3.782, -1.62, -11.979], [-4.062, -10.139, -11.15], [-8.138, -10.058, -10.956], [-7.992, -5.779, -11.015], [-7.993, -2.137, -10.986], [-5.484, -6.042, -10.2], [-5.494, -1.972, -10.167], [-2.337, -6.007, -10.086], [-2.314, -1.955, -10.019], [-6.016, -10.118, -9.627], [-10.15, -10.036, -9.571], [-5.898, -4.012, -8.716], [-2.085, -4.004, -8.607], [-5.978, -7.936, -8.555], [-5.982, -0.135, -8.453], [-10.079, -7.904, -8.459], [-2.025, -0.126, -8.366], [-7.993, -4.012, -7.273], [-4.021, -4.012, -7.114], [-8.004, -7.946, -7.112], [-4.043, -8.014, -7.032], [-7.993, -0.088, -7.032], [-8.04, -12.026, -6.986], [-8.007, -5.955, -5.716], [-8.008, -2.09, -5.685], [-4.022, -5.998, -5.658], [-4.019, -2.032, -5.648], [-8.017, -9.971, -5.678], [-4.008, -10.057, -5.675], [-6.015, -10.024, -4.253], [-6.015, -6.015, -4.253], [-10.024, -10.024, -4.253], [-10.024, -6.015, -4.253], [-2.005, -2.005, -4.253], [-6.015, -2.005, -4.253], [-6.015, -8.019, -2.835], [-6.015, -4.01, -2.835], [-10.024, -8.019, -2.835], [-2.005, -4.01, -2.835], [-2.005, 0.0, -2.835], [-6.015, 0.0, -2.835], [-4.01, -12.029, -1.418], [-4.01, -8.019, -1.418], [-8.019, -12.029, -1.418], [-8.019, -8.019, -1.418], [-8.019, -4.01, -1.418], [-4.01, -4.01, -1.418], [-4.01, -10.024, 0.0], [-4.01, -6.015, 0.0], [-8.019, -10.024, 0.0], [-8.019, -6.015, 0.0], [-8.019, -2.005, 0.0], [-4.01, -2.005, 0.0], [-6.015, -2.005, 1.418], [-10.024, -10.024, 1.418], [-2.005, -2.005, 1.418], [-6.015, -10.024, 1.418], [-6.015, -6.015, 1.418], [-2.005, -6.015, 1.418], [-10.024, -12.029, 2.835], [-10.024, -8.019, 2.835], [-6.015, -12.029, 2.835], [-6.015, -8.019, 2.835], [-6.015, -4.01, 2.835], [-2.005, -4.01, 2.835], [-4.01, -4.01, 4.253], [-8.019, -12.029, 4.253], [-8.019, -4.01, 4.253], [-4.01, -12.029, 4.253], [-4.01, -8.019, 4.253], [-8.019, -8.019, 4.253], [-4.011, -1.991, 5.7], [-7.964, -10.022, 5.686], [-8.028, -2.006, 5.682], [-4.031, -10.016, 5.692], [-4.06, -6.025, 5.697], [-8.045, -6.03, 5.659], [-10.008, -9.932, 7.006], [-6.091, -6.183, 7.109], [-2.026, -5.954, 7.046], [-2.0, -2.068, 7.099], [-6.039, -2.004, 7.096], [-5.996, -10.089, 7.179], [-5.965, -4.072, 8.432], [-1.915, -0.124, 8.548], [-10.011, -7.935, 8.525], [-1.961, -4.054, 8.556], [-6.086, -8.124, 8.671], [-9.907, -11.845, 8.571], [-6.409, -2.142, 9.988], [-4.013, -7.592, 9.936], [-8.13, -7.637, 10.094], [-4.003, -4.372, 9.87], [-8.034, -4.133, 10.091], [-10.884, -10.013, 10.106], [-7.908, -12.053, 9.932], [-8.051, -0.19, 10.168], [-7.43, -5.927, 11.786], [-4.597, -5.95, 11.726], [-4.644, -1.15, 12.01], [-4.709, -10.707, 12.164], [-6.011, -3.589, 12.174], [-7.411, -10.745, 11.961], [-6.02, -8.334, 12.018], [-8.645, -8.355, 12.493], [-7.334, -1.138, 12.48], [-3.337, -8.353, 12.299], [-10.016, -10.767, 12.464], [-3.334, -3.545, 12.125], [-2.001, -1.127, 12.285], [-8.692, -3.537, 12.536], [-1.985, -5.94, 12.472], [-5.321, -7.182, 14.238], [-6.659, -4.794, 14.57], [-5.35, -2.388, 14.455], [-5.296, -12.026, 14.57], [-9.293, -9.628, 14.922], [-6.598, -9.566, 14.346], [-7.977, -12.028, 14.535], [-7.937, -7.193, 14.814], [-3.951, -9.6, 14.701], [-3.996, -4.747, 14.524], [-2.585, -2.363, 14.544], [-2.623, -7.187, 14.732], [-10.618, -11.979, 14.957], [-7.951, -2.396, 14.881], [-9.357, -4.835, 14.889], [-9.913, -10.834, 17.294], [-5.92, -8.458, 16.895], [-1.89, -6.072, 17.202], [-5.9, -3.639, 17.098], [-1.916, -1.193, 17.053], [-7.295, -10.863, 16.838], [-3.255, -8.475, 17.161], [-7.224, -6.061, 17.27], [-3.247, -3.67, 16.914], [-7.276, -1.251, 17.344], [-4.574, -1.214, 16.926], [-4.571, -10.835, 17.094], [-8.539, -8.427, 17.384], [-4.546, -6.037, 16.773], [-8.554, -3.617, 17.276], [-3.862, -0.083, 19.438], [-3.855, -9.686, 19.565], [-7.857, -7.253, 19.702], [-3.876, -4.85, 19.348], [-7.859, -2.481, 19.634], [-6.484, 0.002, 19.709], [-6.523, -9.673, 19.278], [-2.526, -7.267, 19.616], [-6.509, -4.866, 19.762], [-2.496, -2.436, 19.384], [-9.185, -9.659, 19.904], [-5.238, -7.297, 19.212], [-9.254, -4.902, 19.653], [-5.209, -2.471, 19.566], [-1.197, -0.069, 19.582]]}, "structure_relaxed_in_r2scan": {"lattice_angstrom": [[-8.019, 0.0, 0.0], [-4.01, -12.029, 0.0], [-1.516, 3.991, 37.352]], "species": ["Pt", "Pt", "Ta", "Ta", "Pt", "Ta", "Pt", "Ta", "Pt", "Pt", "Ta", "Pt", "Pt", "Pt", "Pt", "Pt", "Pt", "Ta", "Ta", "Pt", "Pt", "Pt", "Pt", "Ta", "Pt", "Ta", "Ta", "Pt", "Pt", "Pt", "As", "As", "As", "As", "Ga", "Ga", "Ga", "Ga", "Ga", "Ga", "As", "As", "As", "As", "As", "As", "Ga", "Ga", "Ga", "Ga", "Ga", "Ga", "As", "As", "As", "As", "As", "As", "Ga", "Ga", "Ga", "Ga", "Ga", "Ga", "As", "As", "As", "As", "As", "As", "Ga", "Ga", "Ga", "Ga", "Ga", "Ga", "As", "As", "As", "As", "As", "As", "Ga", "Ga", "Ga", "Ga", "Ga", "Ga", "As", "As", "As", "As", "As", "As", "Ga", "Ga", "Ga", "Ga", "Ga", "Ga", "As", "As", "As", "As", "As", "As", "Ga", "Ga", "Ga", "Ga", "Ga", "Ga", "As", "As", "As", "As", "As", "As", "Pt", "Ga", "Ga", "Ga", "Ga", "Pt", "Ga", "Ga", "Pt", "Pt", "Pt", "Pt", "Ta", "Pt", "Ta", "Pt", "Pt", "Pt", "Ta", "Pt", "Ta", "Pt", "Ta", "Pt", "Pt", "Pt", "Pt", "Pt", "Pt", "Ta", "Ta", "Ta", "Ta", "Pt", "Pt", "Pt", "Ta", "Pt", "Ta", "Ta", "Ta", "Ta", "Ta", "Pt", "Pt", "Pt", "Pt", "Pt", "Pt", "Pt", "Pt", "Pt", "Pt", "Ta", "Ta", "Ta", "Ta", "Ta", "Pt", "Pt", "Pt", "Pt", "Pt", "Pt", "Pt", "Pt", "Pt", "Pt"], "cartesian_positions_angstrom": [[-5.965, -5.275, -15.372], [-11.25, -10.054, -15.548], [-0.622, -0.448, -15.52], [-4.643, -2.863, -15.369], [-7.338, -7.614, -15.41], [-4.628, -7.639, -15.383], [-5.924, -0.479, -15.316], [-8.593, -10.086, -15.369], [-10.054, -7.647, -15.34], [-2.022, -2.882, -15.477], [-8.64, -5.249, -15.35], [-5.988, -10.115, -15.213], [-7.321, -2.816, -15.177], [-3.279, -5.267, -15.12], [-3.239, -0.499, -14.84], [-11.785, -11.315, -13.205], [-5.177, -3.947, -13.034], [-6.498, -6.434, -13.035], [-10.539, -8.835, -13.059], [-7.866, -8.761, -13.002], [-5.106, -8.644, -12.988], [-9.058, -11.317, -12.907], [-1.304, -1.56, -13.043], [-6.472, -1.6, -12.946], [-9.344, -6.414, -12.963], [-2.622, -3.973, -12.95], [-6.394, -11.196, -12.725], [-7.961, -4.022, -12.75], [-3.898, -6.284, -12.036], [-3.839, -1.684, -11.985], [-3.938, -10.073, -11.083], [-8.102, -10.042, -10.978], [-8.017, -5.75, -10.977], [-8.038, -2.242, -10.986], [-5.551, -5.995, -10.214], [-5.546, -1.928, -10.168], [-2.368, -6.04, -10.11], [-2.35, -1.985, -10.031], [-5.948, -10.074, -9.679], [-10.06, -10.029, -9.508], [-5.916, -3.983, -8.699], [-2.119, -4.023, -8.602], [-5.974, -7.913, -8.555], [-5.983, -0.144, -8.425], [-10.054, -7.886, -8.434], [-2.018, -0.104, -8.415], [-8.008, -4.009, -7.284], [-4.038, -4.008, -7.104], [-7.985, -7.936, -7.098], [-4.037, -8.01, -7.038], [-8.008, -0.092, -7.038], [-8.018, -12.033, -6.998], [-8.007, -5.944, -5.7], [-8.019, -2.094, -5.678], [-4.024, -5.995, -5.65], [-4.012, -2.031, -5.639], [-8.013, -9.978, -5.678], [-4.012, -10.054, -5.677], [-6.015, -10.024, -4.253], [-6.015, -6.015, -4.253], [-10.024, -10.024, -4.253], [-10.024, -6.015, -4.253], [-2.005, -2.005, -4.253], [-6.015, -2.005, -4.253], [-6.015, -8.019, -2.835], [-6.015, -4.01, -2.835], [-10.024, -8.019, -2.835], [-2.005, -4.01, -2.835], [-2.005, 0.0, -2.835], [-6.015, 0.0, -2.835], [-4.01, -12.029, -1.418], [-4.01, -8.019, -1.418], [-8.019, -12.029, -1.418], [-8.019, -8.019, -1.418], [-8.019, -4.01, -1.418], [-4.01, -4.01, -1.418], [-4.01, -10.024, 0.0], [-4.01, -6.015, 0.0], [-8.019, -10.024, 0.0], [-8.019, -6.015, 0.0], [-8.019, -2.005, 0.0], [-4.01, -2.005, 0.0], [-6.015, -2.005, 1.418], [-10.024, -10.024, 1.418], [-2.005, -2.005, 1.418], [-6.015, -10.024, 1.418], [-6.015, -6.015, 1.418], [-2.005, -6.015, 1.418], [-10.024, -12.029, 2.835], [-10.024, -8.019, 2.835], [-6.015, -12.029, 2.835], [-6.015, -8.019, 2.835], [-6.015, -4.01, 2.835], [-2.005, -4.01, 2.835], [-4.01, -4.01, 4.253], [-8.019, -12.029, 4.253], [-8.019, -4.01, 4.253], [-4.01, -12.029, 4.253], [-4.01, -8.019, 4.253], [-8.019, -8.019, 4.253], [-4.043, -1.986, 5.702], [-7.931, -10.02, 5.656], [-8.039, -2.01, 5.698], [-4.007, -10.023, 5.677], [-4.074, -6.024, 5.672], [-8.063, -6.024, 5.652], [-9.966, -9.943, 6.986], [-6.101, -6.198, 7.077], [-2.055, -5.979, 7.044], [-2.034, -2.08, 7.109], [-6.057, -2.015, 7.15], [-5.967, -10.105, 7.167], [-5.872, -4.117, 8.418], [-1.932, -0.13, 8.559], [-10.012, -7.959, 8.502], [-1.977, -4.08, 8.551], [-6.051, -8.133, 8.62], [-9.86, -11.796, 8.584], [-6.4, -2.177, 9.907], [-4.016, -7.647, 9.968], [-8.097, -7.739, 10.03], [-3.966, -4.403, 9.984], [-7.997, -4.216, 9.986], [-10.982, -10.078, 10.077], [-7.894, -12.024, 10.014], [-8.098, -0.25, 10.181], [-7.534, -6.001, 11.719], [-4.704, -6.044, 11.759], [-4.684, -1.229, 11.998], [-4.794, -10.828, 12.354], [-6.116, -3.673, 12.116], [-7.472, -10.792, 12.114], [-6.089, -8.422, 12.134], [-8.728, -8.399, 12.398], [-7.398, -1.273, 12.367], [-3.416, -8.458, 12.337], [-10.103, -10.865, 12.329], [-3.446, -3.628, 12.308], [-2.074, -1.249, 12.439], [-8.778, -3.646, 12.448], [-2.098, -6.048, 12.479], [-5.491, -7.197, 14.316], [-6.818, -4.826, 14.487], [-5.522, -2.42, 14.411], [-5.522, -12.055, 14.747], [-9.474, -9.657, 14.732], [-6.746, -9.592, 14.545], [-8.152, -12.039, 14.588], [-8.106, -7.22, 14.749], [-4.109, -9.646, 14.755], [-4.16, -4.807, 14.643], [-2.807, -2.391, 14.737], [-2.819, -7.217, 14.774], [-10.814, -12.0, 14.759], [-8.13, -2.429, 14.784], [-9.507, -4.876, 14.816], [-10.114, -10.86, 17.185], [-6.118, -8.471, 17.022], [-2.099, -6.067, 17.196], [-6.1, -3.661, 17.053], [-2.104, -1.242, 17.182], [-7.475, -10.905, 17.001], [-3.477, -8.485, 17.202], [-7.432, -6.073, 17.179], [-3.438, -3.687, 17.091], [-7.455, -1.256, 17.192], [-4.758, -1.251, 16.895], [-4.764, -10.864, 17.224], [-8.769, -8.44, 17.15], [-4.759, -6.062, 16.903], [-8.728, -3.644, 17.179], [-4.11, -0.048, 19.494], [-4.115, -9.659, 19.595], [-8.129, -7.251, 19.59], [-4.124, -4.842, 19.478], [-8.117, -2.441, 19.549], [-6.734, -0.003, 19.59], [-6.772, -9.649, 19.428], [-2.753, -7.244, 19.639], [-6.782, -4.835, 19.707], [-2.776, -2.41, 19.585], [-9.461, -9.628, 19.716], [-5.474, -7.267, 19.378], [-9.505, -4.857, 19.571], [-5.469, -2.456, 19.395], [-1.44, -0.04, 19.693]]}}, {"contact_face": "(001)", "contact_strains_percent": [0.0, -4.9], "area_angstrom2": 96.5, "formula": "As44Ga48Pt61Ta30", "electron_barrier_eV": 0.73, "hole_barrier_eV": 0.49, "interface_energy_J_per_m2": 1.21, "rough_electron_barriers_at_the_semiconductors_upper_and_lower_faces_from_the_field_in_its_middle_eV": [0.59, 0.88], "k_mesh": [4, 2, 1], "largest_force_eV_per_angstrom": 0.097, "relaxation_settled": true, "thickest_mixed_layer_angstrom": 0.1, "contact_atoms": 91, "contact_atoms_over_3.6_angstrom_from_the_semiconductors": 60, "structure_from_the_learned_potential": {"lattice_angstrom": [[-8.019, 0.0, 0.0], [-4.01, -12.029, 0.0], [0.526, 0.769, 36.812]], "species": ["Ta", "Ta", "Ta", "Pt", "Pt", "Pt", "Ta", "Pt", "Pt", "Ta", "Pt", "Pt", "Pt", "Pt", "Pt", "Ta", "Ta", "Pt", "Pt", "Pt", "Ta", "Ta", "Pt", "Ta", "Pt", "Pt", "Pt", "Pt", "Pt", "Pt", "As", "As", "Ga", "Ga", "Ga", "Ga", "Ga", "Ga", "As", "As", "As", "As", "As", "As", "Ga", "Ga", "Ga", "Ga", "Ga", "Ga", "As", "As", "As", "As", "As", "As", "Ga", "Ga", "Ga", "Ga", "Ga", "Ga", "As", "As", "As", "As", "As", "As", "Ga", "Ga", "Ga", "Ga", "Ga", "Ga", "As", "As", "As", "As", "As", "As", "Ga", "Ga", "Ga", "Ga", "Ga", "Ga", "As", "As", "As", "As", "As", "As", "Ga", "Ga", "Ga", "Ga", "Ga", "Ga", "As", "As", "As", "As", "As", "As", "Ga", "Ga", "Ga", "Ga", "Ga", "Ga", "As", "As", "As", "As", "As", "As", "Ga", "Ga", "Pt", "Ga", "Ga", "Ga", "Ga", "Pt", "Pt", "Pt", "Pt", "Pt", "Pt", "Pt", "Pt", "Pt", "Ta", "Pt", "Ta", "Ta", "Ta", "Ta", "Pt", "Pt", "Ta", "Pt", "Ta", "Pt", "Pt", "Ta", "Pt", "Pt", "Pt", "Pt", "Pt", "Ta", "Ta", "Ta", "Ta", "Ta", "Ta", "Ta", "Pt", "Pt", "Pt", "Pt", "Pt", "Pt", "Pt", "Pt", "Pt", "Pt", "Ta", "Ta", "Ta", "Ta", "Ta", "Pt", "Pt", "Pt", "Pt", "Pt", "Pt", "Pt", "Pt", "Pt", "Pt"], "cartesian_positions_angstrom": [[-6.551, -4.903, -14.757], [-2.569, -7.288, -14.901], [-6.583, -9.698, -14.941], [-3.881, -0.096, -14.783], [-3.864, -4.891, -14.687], [-7.895, -2.514, -15.002], [-2.563, -2.494, -14.977], [-3.885, -9.686, -14.914], [-7.891, -7.27, -14.863], [-6.582, -0.09, -14.819], [-1.242, -0.088, -14.741], [-9.228, -9.705, -14.86], [-5.221, -2.488, -15.015], [-9.225, -4.876, -14.433], [-5.229, -7.31, -14.602], [-2.68, -0.058, -12.48], [-10.651, -9.691, -12.568], [-5.374, -0.064, -12.444], [-9.467, -7.314, -12.51], [-5.42, -4.85, -12.352], [-6.595, -2.49, -12.621], [-2.746, -4.853, -12.312], [-5.377, -9.63, -12.514], [-6.766, -7.304, -12.443], [-1.324, -2.617, -12.555], [-8.058, -0.034, -12.24], [-8.02, -9.72, -11.881], [-3.974, -2.412, -11.853], [-8.04, -5.111, -11.599], [-4.078, -7.139, -11.561], [-7.947, -1.808, -10.562], [-3.932, -9.388, -10.412], [-9.881, -6.251, -10.07], [-5.99, -5.946, -10.047], [-2.371, -2.181, -9.96], [-6.409, -9.932, -9.971], [-9.539, -10.082, -9.938], [-5.515, -2.099, -9.926], [-2.132, -0.013, -8.627], [-2.056, -4.17, -8.552], [-6.15, -7.932, -8.495], [-5.904, -0.045, -8.548], [-5.929, -4.058, -8.474], [-9.927, -8.069, -8.443], [-0.025, -0.0, -7.232], [-8.026, -3.986, -7.155], [-4.045, -8.039, -7.148], [-3.977, -4.079, -7.025], [-8.007, -12.02, -7.043], [-8.018, -7.95, -6.963], [-8.023, -5.936, -5.634], [-8.029, -1.98, -5.732], [-4.007, -6.077, -5.649], [-3.997, -2.024, -5.662], [-8.013, -10.012, -5.637], [-4.021, -10.051, -5.731], [-6.015, -10.024, -4.253], [-6.015, -6.015, -4.253], [-10.024, -10.024, -4.253], [-10.024, -6.015, -4.253], [-2.005, -2.005, -4.253], [-6.015, -2.005, -4.253], [-6.015, -8.019, -2.835], [-6.015, -4.01, -2.835], [-10.024, -8.019, -2.835], [-2.005, -4.01, -2.835], [-2.005, 0.0, -2.835], [-6.015, 0.0, -2.835], [-4.01, -12.029, -1.418], [-4.01, -8.019, -1.418], [-8.019, -12.029, -1.418], [-8.019, -8.019, -1.418], [-8.019, -4.01, -1.418], [-4.01, -4.01, -1.418], [-4.01, -10.024, 0.0], [-4.01, -6.015, 0.0], [-8.019, -10.024, 0.0], [-8.019, -6.015, 0.0], [-8.019, -2.005, 0.0], [-4.01, -2.005, 0.0], [-6.015, -2.005, 1.418], [-10.024, -10.024, 1.418], [-2.005, -2.005, 1.418], [-6.015, -10.024, 1.418], [-6.015, -6.015, 1.418], [-2.005, -6.015, 1.418], [-10.024, -12.029, 2.835], [-10.024, -8.019, 2.835], [-6.015, -12.029, 2.835], [-6.015, -8.019, 2.835], [-6.015, -4.01, 2.835], [-2.005, -4.01, 2.835], [-4.01, -4.01, 4.253], [-8.019, -12.029, 4.253], [-8.019, -4.01, 4.253], [-4.01, -12.029, 4.253], [-4.01, -8.019, 4.253], [-8.019, -8.019, 4.253], [-4.018, -2.011, 5.678], [-8.07, -10.029, 5.664], [-7.974, -2.01, 5.675], [-4.027, -10.026, 5.67], [-3.98, -6.004, 5.684], [-7.992, -6.01, 5.705], [-1.979, -2.076, 7.031], [-6.051, -10.064, 7.037], [-5.964, -5.968, 7.124], [-1.983, -5.948, 7.115], [-10.063, -9.987, 7.107], [-5.993, -2.024, 7.158], [-2.042, -0.079, 8.486], [-10.101, -7.937, 8.503], [-1.995, -3.954, 8.592], [-10.02, -11.983, 8.528], [-6.139, -8.1, 8.511], [-6.0, -4.032, 8.639], [-7.999, -0.315, 9.937], [-4.03, -0.275, 9.968], [-5.238, -10.027, 10.017], [-3.99, -3.692, 10.073], [-8.025, -3.765, 10.083], [-8.137, -7.894, 9.959], [-4.034, -7.8, 10.002], [-4.698, -1.888, 11.79], [-7.408, -1.901, 11.77], [-7.408, -6.593, 11.932], [-8.725, -9.092, 12.086], [-3.37, -9.111, 12.129], [-4.731, -6.601, 12.062], [-7.401, -11.476, 12.253], [-3.384, -4.265, 12.436], [-4.717, -11.519, 12.278], [-6.082, -8.984, 12.237], [-8.731, -4.264, 12.447], [-2.045, -1.879, 12.075], [-6.053, -4.242, 12.443], [-10.07, -6.648, 12.234], [-10.053, -11.481, 12.335], [-3.371, -1.764, 14.324], [-0.712, -1.764, 14.308], [-6.055, -1.778, 14.44], [-4.739, -8.972, 14.57], [-10.08, -8.968, 14.593], [-8.732, -6.534, 14.504], [-3.368, -6.523, 14.534], [-6.059, -6.567, 14.62], [-7.396, -8.973, 14.613], [-11.387, -11.403, 14.713], [-8.746, -11.396, 14.707], [-4.734, -4.137, 14.877], [-7.371, -4.142, 14.865], [-6.058, -11.383, 14.687], [-2.044, -4.136, 14.828], [-2.05, -1.723, 16.929], [-6.066, -4.127, 17.241], [-10.075, -6.544, 17.058], [-6.065, -8.946, 17.034], [-10.074, -11.368, 17.112], [-3.366, -4.111, 17.312], [-7.386, -6.522, 17.028], [-3.373, -8.94, 17.019], [-7.384, -11.366, 17.164], [-7.388, -1.737, 16.834], [-8.75, -4.114, 17.289], [-4.744, -6.516, 16.999], [-8.766, -8.942, 17.028], [-4.743, -11.363, 17.152], [-4.743, -1.74, 16.81], [-2.049, -4.132, 19.667], [-6.057, -6.534, 19.519], [-10.066, -8.953, 19.489], [-6.059, -11.366, 19.549], [-6.063, -1.72, 19.408], [-8.75, -1.746, 19.348], [-4.748, -4.114, 19.723], [-8.755, -6.53, 19.498], [-4.743, -8.946, 19.468], [-8.754, -11.371, 19.609], [-3.371, -1.737, 19.269], [-7.397, -4.124, 19.76], [-3.387, -6.528, 19.489], [-7.378, -8.954, 19.436], [-11.393, -11.362, 19.597]]}, "structure_relaxed_in_r2scan": {"lattice_angstrom": [[-8.019, 0.0, 0.0], [-4.01, -12.029, 0.0], [0.518, 0.697, 36.822]], "species": ["Ta", "Ta", "Ta", "Pt", "Pt", "Pt", "Ta", "Pt", "Pt", "Ta", "Pt", "Pt", "Pt", "Pt", "Pt", "Ta", "Ta", "Pt", "Pt", "Pt", "Ta", "Ta", "Pt", "Ta", "Pt", "Pt", "Pt", "Pt", "Pt", "Pt", "As", "As", "Ga", "Ga", "Ga", "Ga", "Ga", "Ga", "As", "As", "As", "As", "As", "As", "Ga", "Ga", "Ga", "Ga", "Ga", "Ga", "As", "As", "As", "As", "As", "As", "Ga", "Ga", "Ga", "Ga", "Ga", "Ga", "As", "As", "As", "As", "As", "As", "Ga", "Ga", "Ga", "Ga", "Ga", "Ga", "As", "As", "As", "As", "As", "As", "Ga", "Ga", "Ga", "Ga", "Ga", "Ga", "As", "As", "As", "As", "As", "As", "Ga", "Ga", "Ga", "Ga", "Ga", "Ga", "As", "As", "As", "As", "As", "As", "Ga", "Ga", "Ga", "Ga", "Ga", "Ga", "As", "As", "As", "As", "As", "As", "Ga", "Ga", "Pt", "Ga", "Ga", "Ga", "Ga", "Pt", "Pt", "Pt", "Pt", "Pt", "Pt", "Pt", "Pt", "Pt", "Ta", "Pt", "Ta", "Ta", "Ta", "Ta", "Pt", "Pt", "Ta", "Pt", "Ta", "Pt", "Pt", "Ta", "Pt", "Pt", "Pt", "Pt", "Pt", "Ta", "Ta", "Ta", "Ta", "Ta", "Ta", "Ta", "Pt", "Pt", "Pt", "Pt", "Pt", "Pt", "Pt", "Pt", "Pt", "Pt", "Ta", "Ta", "Ta", "Ta", "Ta", "Pt", "Pt", "Pt", "Pt", "Pt", "Pt", "Pt", "Pt", "Pt", "Pt"], "cartesian_positions_angstrom": [[-6.563, -4.862, -14.813], [-2.566, -7.253, -14.879], [-6.562, -9.67, -14.916], [-3.849, -0.081, -14.813], [-3.862, -4.85, -14.757], [-7.87, -2.481, -14.953], [-2.553, -2.452, -15.0], [-3.854, -9.641, -14.856], [-7.876, -7.25, -14.821], [-6.561, -0.053, -14.852], [-1.199, -0.036, -14.772], [-9.196, -9.712, -14.884], [-5.202, -2.445, -15.109], [-9.21, -4.853, -14.521], [-5.205, -7.268, -14.587], [-2.669, -0.034, -12.515], [-10.606, -9.62, -12.562], [-5.362, -0.042, -12.52], [-9.457, -7.288, -12.515], [-5.438, -4.77, -12.448], [-6.572, -2.452, -12.634], [-2.745, -4.831, -12.379], [-5.322, -9.461, -12.518], [-6.747, -7.247, -12.424], [-1.315, -2.609, -12.62], [-8.096, -0.026, -12.182], [-7.979, -9.727, -11.885], [-3.94, -2.36, -11.852], [-8.057, -5.086, -11.596], [-4.052, -7.006, -11.581], [-7.98, -1.908, -10.554], [-3.968, -10.229, -10.478], [-9.965, -6.198, -10.084], [-5.966, -5.887, -10.076], [-2.394, -2.167, -9.911], [-6.424, -9.882, -9.937], [-9.51, -10.036, -9.899], [-5.516, -2.043, -9.915], [-2.172, -0.011, -8.58], [-2.089, -4.166, -8.518], [-6.104, -7.9, -8.515], [-5.895, -0.025, -8.501], [-5.927, -4.026, -8.478], [-9.93, -8.04, -8.475], [-0.031, -0.01, -7.226], [-8.028, -3.993, -7.165], [-4.017, -8.056, -7.167], [-3.996, -4.086, -7.004], [-8.014, -12.046, -6.988], [-8.006, -7.964, -6.996], [-8.02, -5.951, -5.648], [-8.03, -1.99, -5.724], [-4.011, -6.094, -5.649], [-4.005, -2.043, -5.632], [-8.015, -10.01, -5.635], [-4.021, -10.054, -5.725], [-6.015, -10.024, -4.253], [-6.015, -6.015, -4.253], [-10.024, -10.024, -4.253], [-10.024, -6.015, -4.253], [-2.005, -2.005, -4.253], [-6.015, -2.005, -4.253], [-6.015, -8.019, -2.835], [-6.015, -4.01, -2.835], [-10.024, -8.019, -2.835], [-2.005, -4.01, -2.835], [-2.005, 0.0, -2.835], [-6.015, 0.0, -2.835], [-4.01, -12.029, -1.418], [-4.01, -8.019, -1.418], [-8.019, -12.029, -1.418], [-8.019, -8.019, -1.418], [-8.019, -4.01, -1.418], [-4.01, -4.01, -1.418], [-4.01, -10.024, 0.0], [-4.01, -6.015, 0.0], [-8.019, -10.024, 0.0], [-8.019, -6.015, 0.0], [-8.019, -2.005, 0.0], [-4.01, -2.005, 0.0], [-6.015, -2.005, 1.418], [-10.024, -10.024, 1.418], [-2.005, -2.005, 1.418], [-6.015, -10.024, 1.418], [-6.015, -6.015, 1.418], [-2.005, -6.015, 1.418], [-10.024, -12.029, 2.835], [-10.024, -8.019, 2.835], [-6.015, -12.029, 2.835], [-6.015, -8.019, 2.835], [-6.015, -4.01, 2.835], [-2.005, -4.01, 2.835], [-4.01, -4.01, 4.253], [-8.019, -12.029, 4.253], [-8.019, -4.01, 4.253], [-4.01, -12.029, 4.253], [-4.01, -8.019, 4.253], [-8.019, -8.019, 4.253], [-4.018, -2.006, 5.669], [-8.089, -10.024, 5.658], [-7.971, -2.005, 5.668], [-4.034, -10.022, 5.676], [-3.974, -6.002, 5.679], [-7.976, -6.008, 5.702], [-1.977, -2.047, 7.015], [-6.075, -10.048, 7.032], [-5.946, -5.975, 7.126], [-1.972, -5.942, 7.101], [-10.072, -9.965, 7.121], [-5.991, -1.998, 7.144], [-2.054, -0.06, 8.475], [-10.075, -7.911, 8.52], [-1.984, -3.933, 8.557], [-10.025, -11.966, 8.528], [-6.126, -8.089, 8.501], [-5.989, -4.012, 8.607], [-8.017, -0.258, 9.927], [-4.028, -0.198, 9.98], [-5.157, -9.916, 10.012], [-3.984, -3.614, 10.015], [-8.008, -3.709, 10.031], [-8.087, -7.869, 9.957], [-3.951, -7.759, 10.098], [-4.693, -1.863, 11.804], [-7.415, -1.875, 11.76], [-7.415, -6.595, 11.985], [-8.715, -9.092, 12.047], [-3.344, -9.086, 12.272], [-4.728, -6.582, 12.179], [-7.401, -11.45, 12.27], [-3.375, -4.237, 12.359], [-4.715, -11.464, 12.254], [-6.078, -9.018, 12.256], [-8.736, -4.252, 12.376], [-2.044, -1.846, 12.071], [-6.054, -4.248, 12.383], [-10.049, -6.624, 12.31], [-10.048, -11.451, 12.331], [-3.361, -1.763, 14.353], [-0.698, -1.788, 14.301], [-6.049, -1.786, 14.492], [-4.744, -8.984, 14.643], [-10.075, -9.002, 14.637], [-8.725, -6.587, 14.612], [-3.361, -6.554, 14.616], [-6.066, -6.586, 14.66], [-7.392, -8.998, 14.632], [-11.386, -11.438, 14.684], [-8.746, -11.409, 14.7], [-4.722, -4.148, 14.796], [-7.358, -4.169, 14.755], [-6.051, -11.405, 14.681], [-2.039, -4.162, 14.766], [-2.047, -1.773, 16.923], [-6.067, -4.185, 17.18], [-10.073, -6.59, 17.088], [-6.068, -8.998, 17.065], [-10.07, -11.4, 17.107], [-3.375, -4.182, 17.275], [-7.389, -6.588, 17.18], [-3.383, -8.998, 17.089], [-7.388, -11.41, 17.159], [-7.395, -1.782, 16.877], [-8.752, -4.176, 17.182], [-4.747, -6.59, 17.022], [-8.763, -8.991, 17.061], [-4.741, -11.423, 17.12], [-4.743, -1.793, 16.826], [-2.043, -4.142, 19.624], [-6.051, -6.548, 19.569], [-10.067, -8.97, 19.512], [-6.059, -11.369, 19.553], [-6.07, -1.736, 19.383], [-8.755, -1.736, 19.411], [-4.752, -4.131, 19.69], [-8.763, -6.533, 19.604], [-4.743, -8.951, 19.55], [-8.744, -11.386, 19.605], [-3.376, -1.764, 19.231], [-7.404, -4.131, 19.648], [-3.396, -6.542, 19.502], [-7.387, -8.94, 19.453], [-11.398, -11.358, 19.559]]}}], "notes_on_the_results": {"notes": ["the search could add or remove atoms at the chemical potentials given, as if from a reservoir, and the interface energy includes what that gained; had the two crystals been their only source, with pure elements left over, the same cells would give 1.38 J/m², or less if those elements reacted in turn", "the calculated gap is 0.2 to 0.4 eV narrower than the measured one"]}, "run_times": ["structure search with the learned potential PET-MAD, 5 runs (150 to 186 atoms): 565 to 1,129 s each on 16 vCPUs (AMD EPYC).", "r²SCAN relaxation in our DFT code, 2 runs (183 to 186 atoms): 257 to 562 s each on 60 vCPUs (Intel Xeon).", "r²SCAN single point in our DFT code (186 atoms): 553 s on 60 vCPUs (AMD EPYC).", "r²SCAN single point in our DFT code (183 atoms): 157 s on 60 vCPUs (Intel Xeon)."]}